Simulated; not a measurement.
{"formula": "LaPt5", "space_group": "P6/mmm", "property": "electron–phonon coupling and superconductivity", "method": {"name": "Harmonic phonons and their coupling to the electrons by linear response in PBEsol, with spin–orbit coupling, and then the isotropic Eliashberg equations, with an assumed μ* of 0.13, the conventional value (arXiv:cond-mat/9604124), which we take at the phonons' root mean square energy", "program": "dft", "known_error": "In our tests on 11 heavy superconductors it gave 0.4 to 3.4 times the measured transition temperatures, and typically 0.8 times."}, "notes": ["The mesh of phonons stands for a supercell 13 Å wide. The electrons' smearing of 0.4 eV, with which the phonons were calculated, can hide a weak charge-density wave. For the sums over the Fermi surface, the phonons and their coupling were interpolated onto a much denser mesh.", "Our own script gets the gap at 0 K, which is Δ and not 2Δ, from the isotropic transition by Mitrović's fit, the coherence length from that gap, and the penetration depth from λ and the plasma energy, as means over directions for a crystal without defects.", "It's in PBEsol since we don't run r²SCAN's linear response with spin–orbit coupling."], "caution": "Some of these results are doubtful; see the notes after them.", "values": {"electron_phonon_coupling_lambda": 0.43, "lambda_by_the_element_that_moves": {"La": 0.06, "Pt": 0.37}, "three_lowest_branches_share_of_lambda_percent": 30, "most_strongly_coupled_share_of_the_zone_that_gives_half_of_lambda_percent": 46, "superconducting_temperature_K": 0.31, "superconducting_temperature_at_other_mu_star_K": {"0.10": 0.65, "0.16": 0.12}, "superconducting_temperature_anisotropic_K": 0.4, "superconducting_temperature_by_mcmillans_formula_K": 0.36, "superconducting_temperature_by_allen_and_dynes_formula_K": 0.36, "superconducting_gap_meV": 0.047, "london_penetration_depth_nm": 58, "coherence_length_nm": 1300, "sommerfeld_coefficient_with_phonon_enhancement_mJ_per_K2_per_mol_of_formula_units": 14, "states_of_both_spins_at_fermi_level_per_eV_per_atom": 0.7, "plasma_energy_eV": 4.1, "root_mean_square_fermi_speed_1e6_m_per_s": 0.41, "coupling_weighted_logarithmic_mean_phonon_energy_meV": 10, "coupling_weighted_root_mean_square_phonon_energy_meV": 12, "lambda_times_mean_square_phonon_energy_meV2": 66, "phonon_energy_below_which_half_of_lambda_lies_meV": 9.7, "highest_phonon_energy_meV": 30}, "measured": ["Measured: Sommerfeld coefficient 2.33 mJ/(K²·mol of atoms) (CaCu5 type, polycrystal, low-temperature calorimetry)."], "structure": {"cell": {"a": 5.424, "c": 4.398}, "sites": [["La", "1a", 0, 0, 0], ["Pt", "2c", "1/3", "2/3", 0], ["Pt", "3g", 0.5, 0, 0.5]], "relaxed_in": "r²SCAN", "starting_structure": "a measured one from the Crystallography Open Database"}, "ground_state": {"method": "r²SCAN", "program": "dft", "energy_above_hull_meV_per_atom": 0, "magnetic_order": "none"}, "notes_on_the_results": {"notes": ["The values aren't for the structure given, but for the one to which it relaxes again in PBEsol without spin–orbit coupling, where its volume is 2.1% smaller.", "The anisotropic transition temperature is from equations that let the gap vary over the Fermi surface, and follow the density of states away from the Fermi level. At a quarter of that temperature, the middle 90% of the states at the Fermi level have gaps of 0.039 to 0.076 meV, a spread of 67% of their mean. With a transition under 1 K, that spread is unsure, and isn't among the values.", "With an eighth of the points on the mesh for the Fermi surface, λ comes out 1% lower, and the transition within 0.1 K. The full mesh's density of states is within 3% of the converged one. The phonons' own mesh wasn't refined. The phonons were calculated directly at none of the wavevectors that would double the primitive cell, so an instability there could be missed."]}, "run_times": {"this_property": ["PBEsol single point, 2 runs (6 atoms): 5 s (150 k-points) and 14 s (891 k-points) on 4 vCPUs (Intel Xeon).", "PBEsol relaxation, 2 runs (6 atoms): 19 s (441 k-points, 6 steps) and 22 s (891 k-points, 4 steps) on 4 vCPUs (Intel Xeon).", "PBEsol+SOC DFPT electron–phonon coupling with its ground state, Boltzmann resistivity and Eliashberg equations (6 atoms, 9×9×9 k-mesh, 3×3×3 q-mesh, 20×20×20 fine k- and q-mesh): 33 min on 60 vCPUs (Intel Xeon).", "Together these used 33 vCPU-hours."]}}